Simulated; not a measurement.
{"formula": "Co3O4", "space_group": "Fd-3m", "property": "a calculation that gave no result", "of": "the optical frequencies, with the atoms that move in each", "method": {"name": "lattice dynamics at Γ, starting from the crystal as relaxed in r²SCAN0", "program": "our DFT code", "in_general": "The harmonic frequencies at the zone centre of the primitive cell are calculated in the ground state's own method and magnetic order, for a metal or an insulator. They leave out the longitudinal shift, anharmonicity and the rest of the zone, so they can't show that a crystal is stable. Against 15 or more crystals' measurements, r²SCAN's and HSE06's highest frequency was typically 2 or 3% off, more if soft. Our DFT code gives the force constants, or VASP the forces on displaced atoms, from which our own scripts take them. The scripts impose the crystal's symmetry and the acoustic sum rule, and find the modes."}, "notes": ["Its times may leave out other runs that it had begun."], "structure": {"origin_choice": 2, "cell": {"a": 8.033}, "sites": [["Co", "8a", 0.125, 0.125, 0.125], ["Co", "16d", 0.5, 0.5, 0.5], ["O", "32e", 0.2643, 0.2643, 0.2643]], "relaxed_in": "r²SCAN0", "starting_structure": "a measured one from the Crystallography Open Database"}, "notes_on_the_results": {"notes": ["The electrons, or their response, did not reach self-consistency."]}, "run_times": {"this_calculation": ["Our DFT code, r²SCAN0 finite-difference Γ-point phonons with their ground state, with its SCF unconverged, 2 runs (28 atoms, 16 k-points, spin-polarised): 2.1 to 2.7 h each on 32 vCPUs."]}}